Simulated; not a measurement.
{"formula": "C8H20Br4N2Pb", "space_group": "P2_1/c", "property": "effective masses", "method": {"name": "r²SCAN+rVV10 without spin–orbit coupling or phonons, as the bare bands' conductivity masses, averaged over each edge's carriers at 300 K", "program": "The DFT code and BoltzTraP2 26.3.1", "known_error": "Without spin–orbit coupling, masses in compounds of Tl, Pb, Bi, Po or At can be far off, and in our tests on two lead chalcogenides were about four times the measured ones or more."}, "notes": ["The layers lie in the bc plane.", "A carrier's mass is the harmonic mean over directions.", "The distance to the next band is the least at one k-point, among the states within 0.1 eV of the edge.", "Spin–orbit coupling on its heavy atoms can change the masses markedly.", "Values are capped at 50 mₑ. A heavier mass is only rough, and the interpolation's noise can make it far too light.", "Coordinates of k are in the reciprocal axes of the conventional cell.", "The remaining notes are on the crystal's structure and ground state.", "Without spin–orbit coupling, the gap in r²SCAN+rVV10 of a halide of Tl or Pb is typically about 10% too narrow.", "With spin–orbit coupling a gap in r²SCAN+rVV10 is usually too narrow, so it needn't be nearer the real one than the gap without."], "values": {"electron_mass_mₑ": 0.45, "electron_masses_by_direction_mₑ": {"along b": 0.29, "along c": 0.32, "normal to the bc plane": "over 50"}, "electron_mass_within_layers_mₑ": 0.3, "electron_density_of_states_mass_mₑ": 2.1, "effective_density_of_conduction_states_at_300_K_per_cm3": 7.5e+19, "conduction_bottom_at": "Γ", "distance_to_the_next_conduction_band_eV": 0.0, "hole_mass_mₑ": 0.5, "hole_masses_by_direction_mₑ": {"along c": 0.33, "along b": 0.34, "normal to the bc plane": "over 50"}, "hole_mass_within_layers_mₑ": 0.33, "hole_density_of_states_mass_mₑ": 1.0, "effective_density_of_valence_states_at_300_K_per_cm3": 2.6e+19, "valence_top_at": "zone-boundary point k = (0.5, 0, 0)", "distance_to_the_next_valence_band_eV": 0.78}, "structure": {"cell": {"a": 11.909, "b": 8.15, "c": 8.235, "beta": 96.5}, "sites": [["N", "4e", 0.2035, 0.0803, 0.6221], ["H", "4e", 0.1184, 0.0579, 0.6119], ["H", "4e", 0.2158, 0.1973, 0.5783], ["H", "4e", 0.206, 0.5749, 0.9196], ["H", "4e", 0.2315, 0.0781, 0.7459], ["H", "4e", 0.2678, 0.6576, 0.1072], ["H", "4e", 0.3617, 0.1141, 0.4052], ["H", "4e", 0.3788, 0.6666, 0.7982], ["H", "4e", 0.4131, 0.1747, 0.6997], ["H", "4e", 0.4455, 0.7328, 0.9889], ["H", "4e", 0.4645, 0.5267, 0.2328], ["Pb", "2a", 0, 0, 0], ["C", "4e", 0.2613, 0.5475, 0.0313], ["C", "4e", 0.3759, 0.0112, 0.4917], ["C", "4e", 0.4336, 0.6267, 0.9065], ["C", "4e", 0.4523, 0.0719, 0.6415], ["Br", "4e", -0.0028, 0.685, 0.1864], ["Br", "4e", 0.2549, 0.0272, 0.0252]], "relaxed_in": "r²SCAN+rVV10", "starting_structure": "a measured one from the Crystallography Open Database"}, "ground_state": {"method": "r²SCAN+rVV10", "program": "dft", "energy_above_hull_meV_per_atom": 46, "magnetic_order": "none"}, "notes_on_the_results": {"notes": ["The conduction band comes within 0.02 eV of its bottom at the zone-boundary point k = (0.5, 0, 0) too.", "Electrons, whose edge lies at Γ: 0.29 mₑ along b, 0.32 along c and over 530 normal to the bc plane, with a harmonic mean of 0.45. Within the layers the mass runs from 0.29 mₑ along b to 0.32 along c, with a harmonic mean of 0.30. Their band comes within 0.02 eV of that edge at the zone-boundary point k = (0.5, 0, 0), where the gap counts as direct. Their density-of-states mass, with all bands and valleys, is 2.07 mₑ. At the edge's own wavevector, the next band lies 0.02 eV higher. Among the states within 0.1 eV of the edge, that vertical distance falls to zero.", "Holes, whose edge lies at the zone-boundary point k = (0.5, 0, 0): 0.33 mₑ along c, 0.34 along b and 230 normal to the bc plane, with a harmonic mean of 0.50. Within the layers the mass runs from 0.33 mₑ along c to 0.34 along b, with a harmonic mean of 0.33. Their density-of-states mass, with all bands and valleys, is 1.01 mₑ. At the edge's own wavevector, the next band lies 0.90 eV lower. Among the states within 0.1 eV of the edge, that vertical distance falls to about 0.78 eV."]}, "run_times": {"this_property": ["r²SCAN+rVV10 single point with band energies, 6 runs (70 atoms, 12 k-points): from 15 s (bands at 24 k-points) to 65 s (bands at 320 k-points) on 16 vCPUs (AMD EPYC), summing to 4.8 min.", "BoltzTraP2, band interpolation and Boltzmann transport (70 atoms, 3 bands, 690 irreducible k-points): 20 s on 4 vCPUs (AMD EPYC).", "Together these used 78 vCPU-minutes."]}}